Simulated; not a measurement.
{"formula": "Sc8CoAu2", "space_group": "C2/m", "property": "orbital make-up of the electronic states", "method": {"name": "r²SCAN, with Löwdin's projections of the states", "program": "our DFT code", "known_error": "In our tests on 61 crystals, our DFT code and VASP agreed within 0.05 eV on a centre and 1 point on a share nine times in ten, but another choice of orbitals often changes a share by 10 to 60% of itself, and typically moves a centre by 0.1 eV, or by 0.3 for an early metal's d and 0.7 for a metal's p."}, "notes": ["Our DFT code projects the states on free atoms' orbitals, made orthogonal by Löwdin's method, and our own script averages over energy, so counts and shares are approximate.", "A shell's centre is the mean energy of the middle 80% of its filled states, over all its element's atoms, and its marks are the means around their 10% and 90% points. Its count includes its share of the bonds, so a formally empty shell has one too.", "Energies are from the Fermi level, and states are counted down to −12 eV, or −17 for Sc 3d. A shell may have gaps between its marks, so its centre is a mean and needn't be a level. Weight in a distant band can pull a mark far out, and the centre too.", "Densities of states are of both spins, and are converged to about 5%, except beside narrow peaks and in dips. Those at the Fermi level are averaged over about 0.1 eV, so beside a steep edge they take in its tail.", "The rest of the states lies in shells that aren't named, such as most elements' outer s, or in no orbital, as between the atoms. Most metals' empty p shells aren't projected on, so their neighbours' counts and shares take in part of that weight.", "The d shell of Sc is wide enough to take in part of the neighbours' states, so its weight in the filled states and at the Fermi level can be too high.", "These states are calculated without spin–orbit coupling, which would split Au 5d.", "The remaining notes are on the crystal's structure and ground state.", "r²SCAN puts the magnetic metals Cr, Fe and Co too low in energy beside many of their compounds, so one that has been made can seem unstable, most of all where that element is among its competing phases.", "r²SCAN can give a metal moments that are too large, or that the real one lacks, and can choose the wrong order."], "structure": {"cell": {"a": 15.944, "b": 4.794, "c": 6.367, "beta": 109.05}, "sites": [["Sc", "4i", 0.0947, 0, 0.4355], ["Sc", "4i", 0.1593, 0, 0.9581], ["Sc", "4i", 0.3024, 0, 0.7095], ["Sc", "4i", 0.4746, 0, 0.2086], ["Co", "2a", 0, 0, 0], ["Au", "4i", 0.3169, 0, 0.2981]], "relaxed_in": "r²SCAN", "starting_structure": "a guess, made by putting other elements into a known structure and scaling its cell"}, "values": {"filled_shells": {"Sc 3d": {"electrons_per_atom": 1.9, "centre_eV": -1.36, "lower_mark_eV": -4.3, "upper_mark_eV": -0.3}, "Co 3d": {"electrons_per_atom": 7.9, "centre_eV": -2.09, "lower_mark_eV": -3.0, "upper_mark_eV": -1.2}, "Au 5d": {"electrons_per_atom": 9.5, "centre_eV": -5.33, "lower_mark_eV": -5.5, "upper_mark_eV": -5.1}}, "states_at_the_fermi_level_per_eV_per_atom": 0.49, "mean_states_per_eV_per_atom_in_ranges_from_the_fermi_level": {"−1.5 to 0 eV": 0.89, "−0.3 to 0 eV": 0.51, "0 to 0.3 eV": 0.64, "0 to 1.5 eV": 1.36}, "shares_at_the_fermi_level_percent": {"Sc 3d": 75, "Co 3d": 5, "Au 5d": 2, "the rest": 18}, "states_at_the_fermi_level_per_eV_per_atom_of_its_element": {"Sc 3d": 0.51, "Co 3d": 0.29, "Au 5d": 0.054}}, "ground_state": {"method": "r²SCAN", "program": "our DFT code", "energy_above_hull_meV_per_atom": 8, "magnetic_order": "ferromagnetic"}, "notes_on_the_results": {"notes": ["Within 1.5 eV of the Fermi level the density of states, per eV and atom and averaged over about 0.1 eV, is highest (1.94) at +1.05 eV. Within 1.5 eV of the Fermi level it is lowest (0.45) at −0.10 eV."]}, "run_times": {"this_property": ["Our DFT code, r²SCAN single point with density of states (11 atoms, 384 k-points, 2,475-point k-mesh for the density of states, spin-polarised): 2.4 min on 16 vCPUs (AMD EPYC)."]}}